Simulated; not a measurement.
{"formula": "Sr2Ni3PdSb4", "space_group": "P-4m2", "property": "plasma frequency and Fermi velocity", "method": {"name": "r²SCAN", "program": "The DFT code and BoltzTraP2 26.3.1", "known_error": "In our tests on 28 metals, its plasma frequencies missed the measured ones by 13% in the median and were mostly too high, most of all in the magnets Fe and FeSn, at 1.7 and 2.6 times the measured."}, "notes": ["BoltzTraP2 interpolated the bands from 11193 irreducible k-points. The sums over the Fermi surface are at 300 K, without spin–orbit coupling. The plasma frequency is Drude's, unscreened. All electrons are taken to have one mean free path λ, which isn't calculated. Correlations that make electrons heavier are left out."], "values": {"plasma_frequency_eV": 3.97, "rms_fermi_velocity_1e5_m_per_s": 4.71, "resistivity_times_mean_free_path_1e-16_ohm_m2": 16.0, "lowest_plasma_frequency_eV": 2.96, "highest_plasma_frequency_eV": 4.38, "resistivity_times_mean_free_path_along_best_axis_1e-16_ohm_m2": 13.4, "resistivity_times_mean_free_path_along_worst_axis_1e-16_ohm_m2": 26.6}, "structure": {"cell": {"a": 4.553, "c": 10.266}, "sites": [["Sr", "2g", 0, 0.5, 0.2443], ["Ni", "1a", 0, 0, 0], ["Ni", "2g", 0, 0.5, 0.6182], ["Pd", "1b", 0.5, 0.5, 0], ["Sb", "1c", 0.5, 0.5, 0.5], ["Sb", "1d", 0, 0, 0.5], ["Sb", "2g", 0, 0.5, 0.8668]], "relaxed_in": "r²SCAN", "starting_structure": "a calculated one from the Alexandria database"}, "ground_state": {"method": "r²SCAN", "program": "dft", "energy_above_hull_meV_per_atom": 4, "magnetic_order": "none"}, "notes_on_the_results": {"notes": ["The plasma frequency is 4.38 eV in the ab plane and 2.96 along c, with a root mean square of 3.97. On their own k-mesh, these sums have 0.58 states per eV and atom at the Fermi level.", "The resistivity times λ is 13.4 × 10⁻¹⁶ Ω m² in the ab plane and 26.6 along c, with a harmonic mean of 16.0."]}, "run_times": {"this_property": ["r²SCAN single point with band energies (10 atoms, 216 k-points, bands at 50 k-points): 35 s on 4 vCPUs (AMD EPYC).", "r²SCAN single point with band energies, 24 runs (10 atoms, 216 k-points): from 14 s (bands at 105 k-points) to 64 s (bands at 1,244 k-points) on 16 vCPUs (AMD EPYC), summing to 17 min.", "BoltzTraP2, band interpolation and Boltzmann transport, 5 runs (10 atoms, 6 bands): from 4 s (50 irreducible k-points) to 17 s (1,560 irreducible k-points) on 4 vCPUs, summing to 38 s.", "BoltzTraP2, band interpolation and Boltzmann transport, 2 runs (10 atoms, 6 bands): 86 s (4,158 irreducible k-points) and 10 min (11,193 irreducible k-points) on 32 vCPUs.", "Together these used 11 vCPU-hours."]}}